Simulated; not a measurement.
{"formula": "Sr2MnPdO6", "space_group": "R-3m", "property": "altermagnetism and spin splitting", "method": {"name": "r²SCAN+U (U = 1.7 eV on Mn)", "program": "dft", "known_error": "Its classing of a given order agreed with a second analysis for all 137 antiferromagnets in our tests, so it is as sure as the calculated order and structure."}, "notes": ["These values belong to the calculated collinear order, which may well not be the real one, and another order would have others.", "The remaining notes are on the crystal's structure and ground state.", "In our tests on oxides, the gap in r²SCAN with a U missed measured ones by 0.5 eV on average, and was about as often too wide as too narrow.", "r²SCAN+U can choose the wrong magnetic order, or give one to a crystal that really has none."], "values": {"is_altermagnet": false, "largest_spin_moment_within_a_sphere_μB": 2.59}, "structure": {"cell": {"a": 5.517, "c": 28.199}, "sites": [["Sr", "6c", 0, 0, 0.1193], ["Sr", "6c", 0, 0, 0.2922], ["Mn", "3a", 0, 0, 0], ["Mn", "3b", 0, 0, 0.5], ["Pd", "6c", 0, 0, 0.411], ["O", "18h", 0.1588, 0.8412, 0.0395], ["O", "18h", 0.1554, 0.8446, 0.4576]], "relaxed_in": "r²SCAN+U (U = 1.7 eV on Mn)", "starting_structure": "a calculated one from the Alexandria database"}, "ground_state": {"method": "r²SCAN+U", "program": "dft", "energy_above_hull_meV_per_atom": 58, "magnetic_order": "antiferromagnetic"}, "notes_on_the_results": {"notes": ["In the calculated order, spins are opposed in 2/3 of the Mn1–Mn1 pairs at 5.52 Å and in 2/3 of the Mn2–Mn2 pairs at 5.52 Å. An element's sites are numbered as they come in the structure. The real crystal's pattern can be another.", "It isn't an altermagnet, since a translation takes one spin's atoms to the other's, which makes the two spins' bands the same at every k-point. None of the orders that were searched is one."]}}